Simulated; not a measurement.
{"formula": "YN", "space_group": "Fm-3m", "property": "relaxed structure and ground state", "method": {"name": "r²SCAN", "program": "dft", "in_general": "The crystal is relaxed with density functional theory in a plane-wave PAW code, using r²SCAN, a meta-GGA functional, with spin. DFT starts from a learned potential's guess (PET-MAD or PET-OMat) where that lies near the starting structure, and from the starting structure too where the guess goes far. A few collinear magnetic orders are tried wherever a moment survives, and the relaxation keeps the starting symmetry unless such an order lowers it. All this is at 0 K, for perfectly ordered crystals, without zero-point energy, spin–orbit coupling, a Hubbard U or long-range dispersion forces."}, "values": {"volume_Å3_per_atom": 14.67, "density_g_per_cm3": 5.82, "formation_energy_eV_per_atom": -1.959, "cohesive_energy_eV_per_atom": 6.41, "band_gap_eV": 0.58, "least_direct_gap_eV": 0.98, "magnetic_order": "none"}, "structure": {"cell": {"a": 4.896}, "sites": [["Y", "4a", 0, 0, 0], ["N", "4b", 0.5, 0.5, 0.5]], "relaxed_in": "r²SCAN", "starting_structure": "a measured one from the Crystallography Open Database", "before_relaxation": {"space_group": "Fm-3m", "cell": {"a": 4.894}, "sites": [["Y", "4a", 0, 0, 0], ["N", "4b", 0.5, 0.5, 0.5]]}}, "measured": ["Measured at an unlisted temperature: a = 4.894 Å (High Temperatures-High Pressures 22, 453, 1990; COD 1538753). The relaxed volume is 0.1% larger."], "notes_on_the_results": {"notes": ["Relaxed YN: space group Fm-3m, 2 atoms in the primitive cell, 14.67 Å³ per atom, 5.82 g/cm³", "Neighbours: Y has 6 N at 2.45 Å and 12 Y at 3.46 Å [YN₆ octahedron]. N has 6 Y at 2.45 Å.", "Formation energy: −1.959 eV per atom, from hcp Y (space group P6_3/mmc, ferromagnetic in r²SCAN, unlike the real metal; the moments lower it by about 40 meV per atom) and N₂ molecules.", "Cohesive energy: 6.41 eV per atom, from free atoms. The elements' own are Y 4.12, N 4.79. The calculated values leave out spin–orbit coupling, which lowers the cohesive energy of this crystal by 0.02 eV per atom, to 6.39. That estimate has only the changes in the elements' own cohesive energies.", "Magnetism: no moments survive from a start with parallel spins.", "Band gap (r²SCAN): 0.58 eV, indirect, from Γ to X. The least direct gap is 0.98 eV, at X."]}, "run_times": {"this_calculation": ["r²SCAN single point, 3 runs (2 atoms): from 1 s (11×11×11 k-mesh) to 2 s (3,456 k-points) on 4 vCPUs (AMD EPYC), summing to 5 s.", "r²SCAN relaxation (2 atoms, 9×9×9 k-mesh, 4 steps): 4 s on 4 vCPUs (AMD EPYC).", "r²SCAN single point with band energies, 2 runs (2 atoms, 9×9×9 k-mesh): 1 s (bands at 146 k-points) and 1 s (bands at 5 k-points) on 4 vCPUs (AMD EPYC).", "Together these used 44 vCPU-seconds."]}}